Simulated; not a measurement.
{"conductor": "TiSi2 (C54)", "space_group": "Fddd", "boundary": "(113) twin boundary", "disorientation_deg": 69, "guest": "B in place of Si", "series": ["The resistance that guests add to the (113) twin boundary of TiSi2 (C54)", "The resistance that B adds to conductors' grain boundaries"], "method": "Landauer transmission at zero bias between two semi-infinite perfect crystals, from plane-wave PAW DFT in our DFT code, in r²SCAN, PBEsol and LAK (the meta-GGA of Lebeda, Aschebrock and Kümmel), all on one structure. The junction's potential comes from a slab of 128 atoms, with about 15 Å or more of each crystal, k-points that span 38 Å or more, a Gaussian smearing of 0.1 eV and no search for lower electronic states. Each crystal's potential comes from a bulk run of its own. The plane waves fade out smoothly around 360 eV in r²SCAN, 330 eV in PBEsol and 570 eV in LAK. The conductance per area, G, is averaged over the electrons' energies at 300 K, with the atoms at rest, and is summed over 846 inequivalent k-points in r²SCAN, which the program refined. With G₁ and G₂ the perfect crystals' ballistic conductances, the specific resistance is 1/G − (1/G₁ + 1/G₂)/2, a formula that takes the arriving electrons' directions to be randomised. 1 fΩ m² is 10⁻¹⁵ Ω m². Those sizes and methods are of the cell with 2.79 guests per nm². The clean boundary has the same cutoffs, in its own repeat.", "structure_found_by": "The clean boundary is flat, ordered and at 0 K. 7,218 trials on interatomic potentials, ranked by the learned potential PET-MAD, proposed its forms, at the crystal's own composition. r²SCAN relaxed the best in a periodic bicrystal, whose boundaries are about 14 Å apart, and this is the lowest that ended soundly, or the simplest that ties with it. It was then set between two perfect crystals at r²SCAN's lattice, which were held at the offset of that bicrystal's grains, and r²SCAN relaxed the 20 Å between them again, in a slab with about 7 Å or more of each. At 1.4 guests per nm², a learned potential proposed the guest's sites, r²SCAN relaxed 7 of them, and the lowest sound one was taken. Each denser cell starts from that site in a smaller repeat, with no new search, so it needn't be the lowest form at its coverage, and whether it would form wasn't calculated. Every cell was relaxed as a bicrystal with guests at one of its two boundaries, whose grains could part and slide, and then between perfect crystals as the clean one was. The guests are an ordered array, and not a random one. The dilute guest had no moment over 0.1 μB, so no cell has spin.", "tests": "On 15 ordered grain boundaries in 11 conductors, 25 Å of each crystal in the slab changed the resistance by at most 0.5%. Relaxing a region about 10 Å thicker around each of those boundaries changed its resistance by at most 2%. As a second code, SIESTA with TBtrans repeated 200 of our smaller ordered boundaries in PBEsol, on the same structures and by the same formula. Of those, 95 had a guest, and 183 were drawn at random. It gave no result on 2 more. Our DFT code's whole resistance differed from SIESTA's by a median 1.3%, and by at most 20%. In seven null tests, in which the guest was the host's own atom in a shaken supercell, the resistance came within 1.5% of the clean boundary's, and our margin for a real change is twice that. Without the refined run, what the guests add in the main method moved by a median 0.2% of the clean boundary's resistance, and by at most 3%, in 51 cells of 19 cases. A null test at copper's coherent twin was then 3.6% off, so without that run the margin is 7% at a boundary that reflects under a tenth.", "lab_check": "We found no usable measurement of what a known amount of an impurity adds to a boundary's resistance. On elemental metals' clean boundaries this method missed its lab check, as in earlier studies, since real polycrystals resisted up to several times as much.", "the_dilute_site": {"about": "In r²SCAN, PBEsol and RPBE, on r²SCAN's structures, scaled to each method's lattice, at a fixed length and at 0 K. A negative energy favours the boundary over the guest's lowest such site in the bulk. In 20 tests, twice the area moved such an energy by about 0.04 eV on average (3 to 6% of the mean size), and by 0.2 eV at most. The lab check above isn't of these energies.", "sort": "in place of Si", "distance_from_the_boundary's_plane_A": 1.1, "segregation_energy_eV": {"r²SCAN": -1.74, "PBEsol": -1.66, "RPBE": -1.58}}, "by_coverage": [{"guests_per_nm2": 1.4, "guests'_spacing_along_their_rows_and_between_those_A": [8.3, 8.6], "doubts": ["Some of these results are doubtful; see the notes after them."], "results": {"r²SCAN": {"specific_resistance_fOhm_m2": 1.62, "conductance_per_fOhm_m2": 0.3043, "perfect_crystal's_ballistic_conductance_per_fOhm_m2": 0.601, "percent_of_channels_reflected": 49.4, "program's_estimate_of_the_k_sum's_error_in_the_conductance_percent": 0.7}, "PBEsol": {"specific_resistance_fOhm_m2": 1.61, "conductance_per_fOhm_m2": 0.3051, "perfect_crystal's_ballistic_conductance_per_fOhm_m2": 0.601, "percent_of_channels_reflected": 49.2, "program's_estimate_of_the_k_sum's_error_in_the_conductance_percent": 0.7}, "LAK": {"specific_resistance_fOhm_m2": 1.6, "conductance_per_fOhm_m2": 0.3069, "perfect_crystal's_ballistic_conductance_per_fOhm_m2": 0.605, "percent_of_channels_reflected": 49.2, "program's_estimate_of_the_k_sum's_error_in_the_conductance_percent": 0.7}}, "clean_boundary's_specific_resistance_fOhm_m2": {"r²SCAN": 1.67, "PBEsol": 1.66, "LAK": 1.66}, "added_resistance_fOhm_m2": {"r²SCAN": -0.05, "PBEsol": -0.04, "LAK": -0.06}, "added_as_percent_of_the_clean": {"r²SCAN": -3, "PBEsol": -3, "LAK": -3}, "agreement": "The change is within our margin of 3% in some of the methods.", "in_r²SCAN": {"guest's_neighbours_within_1.25_times_its_shortest_bonds_A": {"Si": [2.03, 2.05, 2.11], "Ti": [2.46, 2.47, 2.5]}, "widening_over_the_clean_boundary_A": -0.12, "grains'_slide_from_the_start_A": 0.07, "largest_change_in_a_distance_under_3.5_A_from_the_start_A": 0.05, "guest's_Bader_charge_e": -1.94}, "notes_on_the_results": {"doubts": ["In r²SCAN and PBEsol and LAK this cell or the clean one lacks the second, refined self-consistent run, so their difference is less sure."]}}, {"guests_per_nm2": 2.79, "guests'_spacing_along_their_rows_and_between_those_A": [4.8, 7.5], "doubts": ["Some of these results are doubtful; see the notes after them."], "results": {"r²SCAN": {"specific_resistance_fOhm_m2": 1.76, "conductance_per_fOhm_m2": 0.2922, "perfect_crystal's_ballistic_conductance_per_fOhm_m2": 0.6, "percent_of_channels_reflected": 51.3, "program's_estimate_of_the_k_sum's_error_in_the_conductance_percent": 0.7}, "PBEsol": {"specific_resistance_fOhm_m2": 1.75, "conductance_per_fOhm_m2": 0.293, "perfect_crystal's_ballistic_conductance_per_fOhm_m2": 0.6, "percent_of_channels_reflected": 51.2, "program's_estimate_of_the_k_sum's_error_in_the_conductance_percent": 0.7}, "LAK": {"specific_resistance_fOhm_m2": 1.74, "conductance_per_fOhm_m2": 0.2948, "perfect_crystal's_ballistic_conductance_per_fOhm_m2": 0.604, "percent_of_channels_reflected": 51.2, "program's_estimate_of_the_k_sum's_error_in_the_conductance_percent": 0.7}}, "clean_boundary's_specific_resistance_fOhm_m2": {"r²SCAN": 1.67, "PBEsol": 1.66, "LAK": 1.66}, "added_resistance_fOhm_m2": {"r²SCAN": 0.09, "PBEsol": 0.09, "LAK": 0.08}, "added_as_percent_of_the_clean": {"r²SCAN": 5, "PBEsol": 5, "LAK": 5}, "agreement": "All 3 methods with a value have it raise the resistance, by 5%.", "in_r²SCAN": {"guest's_neighbours_within_1.25_times_its_shortest_bonds_A": {"Si": [2.03, 2.05, 2.11], "Ti": [2.46, 2.49, 2.5]}, "widening_over_the_clean_boundary_A": -0.2, "grains'_slide_from_the_start_A": 0.13, "largest_change_in_a_distance_under_3.5_A_from_the_start_A": 0.43, "guest's_Bader_charge_e": -1.95}, "notes_on_the_results": {"doubts": ["In r²SCAN and PBEsol and LAK this cell or the clean one lacks the second, refined self-consistent run, so their difference is less sure."]}}], "the_boundary": {"about": "In r²SCAN, for the clean boundary in the periodic bicrystal. A bond joins unlike atoms within 3.47 Å. An atom is disturbed if its neighbours lie, as a root mean square, over a tenth of the shortest bond from their places in either grain.", "lattice_constants_A": [4.779, 8.228, 8.521], "energy_J_m2": 1.369, "excess_volume_A3_per_A2": 0.21, "repeat's_area_A2": 35.8, "the_boundary's_plane_is": "no mirror or glide plane", "disturbed_atoms_per_nm2": 33.5, "net_bonds_missing_per_nm2": 5.6, "shortest_distances_A": {"bicrystal": {"Si–Si": 2.27, "Si–Ti": 2.44, "Ti–Ti": 3.12}, "bulk": {"Si–Si": 2.52, "Si–Ti": 2.55, "Ti–Ti": 3.19}}}, "structure_at_2.79_guests_per_nm2": {"guest's_place_among_the_atoms_between_counted_from_0": 23, "repeat_in_the_plane_A": [[4.7576, 0.0, 0.0], [-1.1574, 7.5218, 0.0]], "lower_crystal": {"fills_the_heights_below_A": 4.017, "vectors_A": [[-4.7576, 0.0, 0.0], [1.1574, -7.5218, 0.0], [-2.3574, 3.4055, 2.3408]], "atoms_A": [["Ti", 4.752, 3.46, 8.992], ["Ti", 5.931, 2.964, 6.066], ["Si", 8.266, 1.914, 2.759], ["Si", 5.953, 3.021, 3.52], ["Si", 8.332, 1.814, 5.276], ["Si", 3.53, 4.113, 6.856]]}, "atoms_between_A": [["Ti", 3.552, 4.172, 4.303], ["Si", 1.133, 0.705, 4.513], ["Si", 1.15, 5.315, 5.092], ["Si", 3.581, 1.812, 5.267], ["Si", 3.598, 6.428, 5.857], ["Ti", 1.182, 2.96, 6.071], ["Ti", 2.352, 0.059, 6.649], ["Si", 3.531, 4.107, 6.844], ["Si", -0.049, 1.205, 7.446], ["Si", 1.224, 5.223, 7.596], ["Si", 2.414, 2.305, 8.225], ["Ti", 3.584, 6.366, 8.402], ["Ti", 0.012, 3.462, 8.959], ["Si", 2.334, 0.004, 9.191], ["Si", 2.38, 4.565, 9.748], ["Si", 0.043, 1.117, 9.975], ["Si", 0.071, 5.689, 10.517], ["Ti", 2.438, 2.237, 10.831], ["Ti", 2.454, 6.824, 11.238], ["Si", 0.074, 3.369, 11.451], ["Si", 1.22, 0.462, 12.181], ["Si", 2.307, 4.547, 12.235], ["Ti", -0.116, 5.59, 13.054], ["B", 3.619, 3.208, 13.068], ["Si", 2.209, 6.766, 13.636], ["Ti", 1.237, 2.74, 13.653], ["Si", 3.643, 1.543, 14.371], ["Si", 1.189, 0.403, 14.885], ["Si", 1.394, 4.852, 14.975], ["Ti", 3.732, 3.843, 15.438], ["Ti", 2.68, 6.714, 16.067], ["Si", 1.377, 2.623, 16.225], ["Si", 0.184, 5.595, 16.877], ["Si", 3.659, 1.599, 16.926], ["Si", 2.529, 4.423, 17.598], ["Ti", 1.323, 0.437, 17.688], ["Ti", 0.167, 3.318, 18.372], ["Si", 2.575, 6.773, 18.571], ["Si", 2.577, 2.143, 19.161], ["Si", 0.151, 5.666, 19.355], ["Si", 0.127, 1.059, 19.892], ["Ti", 2.549, 4.521, 20.126], ["Ti", 1.374, 7.43, 20.706], ["Si", 0.195, 3.366, 20.909], ["Si", 3.768, 6.28, 21.503], ["Si", 2.502, 2.263, 21.669], ["Si", 1.326, 5.169, 22.257], ["Ti", 0.148, 1.113, 22.451], ["Ti", 3.727, 4.022, 23.046], ["Si", 1.391, 7.49, 23.252], ["Si", 1.37, 2.87, 23.838], ["Si", 3.705, 6.38, 24.009]], "upper_crystal": {"fills_the_heights_above_A": 24.302, "vectors_A": [[4.7576, 0.0, 0.0], [-1.1574, 7.5218, 0.0], [2.3574, -3.4055, 2.3408]], "atoms_A": [["Ti", -1.031, 4.021, 23.044], ["Ti", -2.21, 4.517, 20.118], ["Si", -4.545, 5.567, 16.812], ["Si", -2.232, 4.46, 17.572], ["Si", -4.611, 5.667, 19.328], ["Si", 0.191, 3.368, 20.908]]}}, "run_times": ["r²SCAN relaxation between two leads, in our DFT code (88 atoms): 13 s on one H200.", "r²SCAN relaxation of a bicrystal and its third vector, in our DFT code, 2 runs (144 atoms): 211 to 223 s each on 32 vCPUs (AMD EPYC 9755).", "r²SCAN relaxation between two leads, in our DFT code, 2 runs (88 to 176 atoms): 202 to 352 s each on 32 vCPUs (AMD EPYC 9755, Intel Xeon).", "r²SCAN transmission in our DFT code, 3 runs (128 to 256 atoms): 1,449 to 3,820 s each on 32 vCPUs (AMD EPYC 9755).", "PBEsol transmission in our DFT code, 3 runs (128 to 256 atoms): 881 to 3,568 s each on 32 vCPUs (AMD EPYC, AMD EPYC 9755).", "LAK transmission in our DFT code, 3 runs (128 to 256 atoms): 2,615 to 5,055 s each on 32 vCPUs (AMD EPYC, Intel Xeon).", "r²SCAN relaxation of a bicrystal and its third vector, in our DFT code, 2 runs (72 atoms): 75 to 148 s each on 16 vCPUs (Intel Xeon, Intel Xeon 6975P-C)."]}